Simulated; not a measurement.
{"formula": "Sc6CrBi2", "space_group": "P-62m", "property": "magnetocrystalline anisotropy and orbital moments", "method": {"name": "r²SCAN with spin–orbit coupling, in the projected form, by second variation, summed by tetrahedra", "program": "dft", "known_error": "On 20 ferromagnetic metals in our tests, given their measured structures and orders, it had the measured easy direction for 16 and the anisotropy constant within a factor of two for 10, but another order can reverse its sign. r²SCAN has no unique form for spins that can tilt. On 60 random magnets with small cells, in the DFT code but with smearing, older PAW data and coarser k-meshes, the spin–orbit part in its multicollinear form, which we trust less, differed from the projected form's by a median of 21%, and had the other sign for 6. In the projected form, second variation came within 10% of self-consistent runs for 56 of the 58 of those that had both."}, "notes": ["With so heavy an element, second variation can be a third off a self-consistent result.", "The anisotropy is for 0 K, and includes the dipolar energy. We haven't tested the orbital moments against measurements.", "An element's sites are numbered as they come in the structure.", "The remaining notes are on the crystal's structure and ground state.", "r²SCAN can give a metal moments that are too large, or that the real one lacks, and can choose the wrong order."], "structure": {"cell": {"a": 7.724, "c": 4.158}, "sites": [["Sc", "3f", 0.3955, 0, 0], ["Sc", "3g", 0.7656, 0, 0.5], ["Cr", "1a", 0, 0, 0], ["Bi", "2d", "1/3", "2/3", 0.5]], "relaxed_in": "r²SCAN", "starting_structure": "a calculated one from the Alexandria database"}, "values": {"anisotropy_constant_MJ_per_m3": 0.1, "anisotropy_energy_meV_per_magnetic_atom": 0.14, "easy_axis": "c", "direction_is_clear_of_the_k_point_error": true, "spin_magnetisation_T": 0.05, "orbital_moments_μB": {"spins along c": {"Sc1": -0.016, "Sc2": -0.003, "Cr": -0.015, "Bi": 0.007}, "spins along a": {"Sc1": -0.005, "Sc2": -0.008, "Cr": -0.016, "Bi": 0.008}}}, "ground_state": {"method": "r²SCAN", "program": "dft", "energy_above_hull_meV_per_atom": 0, "magnetic_order": "ferrimagnetic"}, "notes_on_the_results": {"notes": ["Spin–orbit coupling is added to the collinear state by second variation. In r²SCAN the spin moments within atomic spheres are Sc1 0.45, Sc2 0.37, Cr −3.13 μB. The magnetic atoms are taken to be those of Cr.", "The easy axis is c. Spins at right angles to it, along a, cost 0.138 meV per magnetic atom more, so K = 0.103 MJ/m³, to within about 0.008 from the k-points and how they are summed.", "In meV per magnetic atom, the energy along a less that along c is made of +0.128 from spin–orbit coupling in second variation with smearing, +0.004 from removing the smearing and +0.005 from the dipolar fields between the atoms (without a sample's shape). Half the change in each element's spin–orbit energy is Sc −0.011, Cr −0.015, Bi +0.143. That splits what two elements cause together equally between them, and would add up to the first part if second order were exact.", "Orbital moments are means over a site's atoms, projected on orthogonalised (Löwdin) atomic orbitals, in second variation, and positive where parallel to the atom's spin.", "The anisotropy field 2|K|/M would be 5.0 T and the hardness 6.97, but no field, magnetic hardness or energy product is given as a value where μ₀M is under 0.2 T.", "The dipolar part is summed over the spin density of the run without spin–orbit coupling. It leaves out each atom's field on itself, taking an atom to be all the points that lie nearest to it. With touching spheres as the atoms, it would be −0.002 meV per magnetic atom, in place of +0.005.", "In its projected form, r²SCAN sees the spin density only along the direction that is being tested, so a tilt of the spins away from that direction has no exchange field.", "The finest k-mesh has 1,800 points. The directions' energies are summed on it by tetrahedra, which have no smearing but converge more slowly with the k-mesh. The density, the spin and orbital moments and the elements' shares have a Gaussian smearing of 0.1 eV. The PAW data and the cutoff, of 528 eV, are the defaults of the DFT code."]}, "run_times": {"this_property": ["r²SCAN single point (9 atoms, 225 k-points, spin-polarised): 43 s on 4 vCPUs (Intel Xeon).", "NumPy and SciPy, dipolar sum over the spin density: 9 s on 4 vCPUs (Intel Xeon).", "r²SCAN single point with force-theorem magnetic anisotropy, continued from the converged state (9 atoms, 225 k-points, 1,800-point k-mesh for the non-self-consistent bands, spin-polarised): 4.3 min on 4 vCPUs (Intel Xeon).", "Together these used 21 vCPU-minutes."]}}